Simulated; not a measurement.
{"formula": "PrH2", "space_group": "Fm-3m", "property": "relaxed structure and ground state", "method": {"name": "revPBE", "program": "our DFT code", "in_general": "The crystal is relaxed with density functional theory in our DFT code, a plane-wave PAW code, using revPBE, a GGA functional, with spin. DFT starts from a learned potential's guess (PET-MAD or PET-OMat) where that lies near the starting structure, and from the starting structure too where the guess goes far. A few collinear magnetic orders are tried wherever a moment survives, and the relaxation keeps the starting symmetry unless such an order lowers it. All this is at 0 K, for perfectly ordered crystals, without zero-point energy, spin–orbit coupling, a Hubbard U or long-range dispersion forces.", "caveats": ["Holding 4f in the core can leave false steps in formation energy against La and Lu, which keep it in the valence. We haven't measured them in revPBE. A frozen 4f shell overstates the lanthanides' contraction. In our r²SCAN tests against measured cells, insulators' volumes were typically 2% too large with Pr or Nd and 1 to 2% too small with Dy to Tm, against 0.5% too large with Y, La or Lu.", "Our PAW files hold the 4f electrons of Pr in the core, as those of a trivalent ion, so its 4f moments and levels are left out unless a method treats that shell by name."]}, "notes": ["Pr is calculated as trivalent, with its 4f electrons held in the core, so their moment and levels are left out. Its PAW file is pslibrary's, regenerated by Quantum ESPRESSO 7.5's atomic code with an added f projector that was set by agreement with VASP.", "Holding 4f in the core can leave false steps in formation energy against La and Lu, which keep it in the valence. We haven't measured them in revPBE. A frozen 4f shell overstates the lanthanides' contraction. In our r²SCAN tests against measured cells, insulators' volumes were typically 2% too large with Pr or Nd and 1 to 2% too small with Dy to Tm, against 0.5% too large with Y, La or Lu."], "values": {"volume_Å3_per_atom": 14.58, "density_g_per_cm3": 5.43, "formation_energy_eV_per_atom": -0.537, "band_gap_eV": 0.0, "magnetic_order_without_4f_moments": "none"}, "structure": {"cell": {"a": 5.593}, "sites": [["Pr", "4a", 0, 0, 0], ["H", "8c", 0.25, 0.25, 0.25]], "relaxed_in": "revPBE", "starting_structure": "a measured one, of the deuterated compound, from the Crystallography Open Database", "before_relaxation": {"space_group": "Fm-3m", "cell": {"a": 5.491}, "sites": [["Pr", "4a", 0, 0, 0], ["H", "8c", 0.25, 0.25, 0.25]]}}, "measured": ["Measured at an unlisted temperature: a = 5.491 Å (Arons and Cable, Solid State Communications 55, 835, 1985; COD 1537670). That crystal had deuterium in place of hydrogen. The relaxed volume is 5.7% larger."], "notes_on_the_results": {"notes": ["Relaxed PrH₂: space group Fm-3m, 3 atoms in the primitive cell, 14.58 Å³ per atom, 5.43 g/cm³", "Neighbours: Pr has 8 H at 2.42 Å and 12 Pr at 3.95 Å [PrH₈ cube]. H has 4 Pr at 2.42 Å.", "Formation energy: −0.537 eV per atom, from double hcp Pr (space group P6_3/mmc) and H₂ molecules.", "Magnetism: no moments. No lower state came from starting with parallel spins. Pr's 4f moment is left out, since its 4f electrons are held in the core.", "Band gap (revPBE): none, so it is a metal. The density of states at the Fermi level, averaged over about 0.1 eV, is 0.28 per eV per atom."]}, "run_times": {"this_calculation": ["Our DFT code, revPBE single point, 4 runs (3 atoms): from 1 s (9×9×9 k-mesh, light settings) to 2 s (9×9×9 k-mesh, spin-polarised, light settings) on 4 vCPUs (AMD EPYC), summing to 7 s.", "Our DFT code, revPBE relaxation, 2 runs (3 atoms): 4 s (17×17×17 k-mesh, 2 steps) and 5 s (1,024 k-points, 6 steps) on 4 vCPUs (AMD EPYC).", "Our DFT code, revPBE single point with band energies (3 atoms, 1,024 k-points, bands at 177 k-points): 2 s on 4 vCPUs (Intel Xeon).", "Together these used 72 vCPU-seconds."]}}